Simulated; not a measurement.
{"series": "Guests put into the same voids of amorphous Ta₅₀C₂₅N₂₅, in which only the guest changes", "guest": "P", "host": "amorphous Ta₅₀C₂₅N₂₅", "what": "One extra P atom, put in turn into each cell's roomiest void and the roomiest that lies 4.5 Å or more from that, and the lowest way that was found out of the place in which it comes to rest. That can be the site of a host atom, which it has pushed away. These are single hops, often uphill or with neighbours moving too, and not a path across the film.", "method": "Plane-wave PAW DFT in our DFT code, in neutral cells at the host's own lattice, with a Gaussian smearing of 0.1 eV and no vibrational terms. r²SCAN relaxed the atoms to about 0.025 eV/Å, and ran climbing-image elastic bands to 0.06, at the one k-point (¼, ¼, ¼) and without the program's default test that a top has only one unstable direction. Its energies are single points with a search for lower electronic states, on a shifted 2×2×2 mesh, with a smooth cutoff centred on 510 eV, and are extrapolated to no smearing. PBEsol and RPBE have the same structures, scaled to the host's volume in that functional, with no relaxation or search of their own, so a very low barrier can come out negative. They start from r²SCAN's state, or for a foreign guest from V to Ni afresh, with a moment on it.", "search": "The learned potential PET-MAD-S 1.6 let the guest fall, up to six times, to any lower state that it found within 2 Å or behind a barrier under 0.3 eV. It then pulled it in up to 16 directions until it rested in a well 2 Å or more away, and relaxed up to six of those paths. r²SCAN ran up to four of the lowest. From r²SCAN's start, another learned potential then made bands to up to 32 points around the guest, and r²SCAN ran up to three of the lowest. Where r²SCAN met a lower start, both searches proposed again from there, for up to six rounds in all. r²SCAN's lowest band from the last start that moves the guest 1.8 Å or more is given, with any that ends in a well preferred. In 1 of the voids a like guest's result pointed to a much lower path or site, so its path, or its whole structure with this guest in its place, was tried too, with more rounds from any lower start. ", "definitions": "The solution energy is the cell's with the guest, less the host's and that of an atom of the guest's element. Where the host relaxed to a lower state once the guest was taken out, that state is the reference (host_settled_by_eV). The barrier is the path's top over its start, and the top over the element is the sum of those two. Any settling of the glass along the path counts in its top and end. An element's reference is its crystal, relaxed in each functional: black P, which swells by over 30% in RPBE. A rate is (kT/h) exp(−barrier/kT), with that prefactor assumed, for a guest that is already at the start. It ignores the hop back, and so is no rate of diffusion. Neighbours lie within 0.45 Å of the sum of the two covalent radii. Charges and volumes are Bader's, and are null where the program warned of unstable basins at or beside the guest, and for Be, whose charges proved erratic. Moments are Hirshfeld's, and in a host that is otherwise no magnet a small one on the cell alone may be an artefact. atoms_near lists those within 3.6 Å of the guest, by their x, y and z from it in Å. band is at the one k-point, and gives each image's distance of the guest from its start in Å, and its energy in eV. Of the other bands, an unfinished one was usually stopped as too high, so its top is no saddle, and one to no well ends under 0.05 eV below its top. band's_warnings are the program's own codes. estimated_change_at_a_relaxed_volume_eV comes from the pressures and the bulk modulus, and isn't included in any value.", "lab_check": "This missed its check. It rests on three loose measurements of Cu's activation energy, with a mark of 25% on average. The last probably includes the energy of solution, and our mean top over the element is 58% under it. We found no value that we could use for amorphous Ta–N, Ta–Si–N, Ti–Si–N, W–N or a carbide. In 32 scored cases in metallic glasses the same barrier was on average 53% off, and too low in all. So these single hops' barriers and rates shouldn't be taken for those of long-range diffusion. No solution energy was checked.", "known_errors": "Sites differ, so in nitrides and carbides a case's mean solution energy has a standard error of about 0.24 eV (34% of its typical size), and its mean barrier one of 0.23 eV (18%). In other hosts those are 0.16 eV (26%) and 0.18 eV (16%). A missed path leaves a barrier too high, and a missed site leaves a solution energy too high and usually its barrier too low. A settling of the glass that no run exposed counts as binding, and leaves a solution energy too low. The later rounds of the search lowered the first round's top by over 0.1 eV in 161 of 791 voids. In 5% of hops the motion across the top is chiefly the host's, so the barrier of the guest's own step may differ. In 15 cases, a search twice as hard from another seed moved 90 solution energies by a mean of 0.24 eV (31% of their mean size): 22 down and 14 up by over 0.1 eV, and at worst by 2.0. It moved 88 barriers by a mean of 0.29 eV (22% of their mean size): 22 down and 24 up by over 0.1 eV, and at worst by 2.5. It moved those 15 cases' mean barriers by a mean of 0.16 eV (12% of their mean size). Going from the one k-point to the mesh moved 1309 barriers of voids and vacancies by a mean of 0.05 eV (5% of their mean size), and a 3×3×3 mesh then moved 16 voids' barriers by a mean of 0.02 eV (1% of their mean size). VASP's r²SCAN, on the same structures, differed from 23 barriers by a mean of 0.005 eV (0.5% of their mean size). The test of a top's order left 13 voids' barriers unchanged, 12 of them in metallic glasses. Three more, in trial cells of nitrides, gave no comparison, as the repeat found a lower start. No larger cell was tried.", "the_host": {"cells": "3 periodic cells with no surface, chosen from four or five for a low energy and no strong Bragg peak, though so small a cell can be partly ordered or demixed. Learned potentials quenched them from the melt (NEP89, under 1 GPa, at about 800 K/ps; PET-MAD-S 1.6 at about 400 K/ps), with springs to keep hot anions from pairing. The learned PET-MAD-S 1.6 annealed each briefly and kept whichever of 370 or more local disturbances, swaps of unlike atoms among them, lowered it, and r²SCAN relaxed it to about zero stress. Such a glass can still settle further, and a deposited film can be more porous, less pure or crystalline.", "atoms_in_a_cell": {"C": 28, "N": 28, "Ta": 56}, "in_r²SCAN_without_spin": {"density_g_cm3": 13.26, "one_cell's_rough_bulk_modulus_GPa": 240, "states_at_the_Fermi_level_per_eV_and_atom": 0.29, "mean_Bader_charges_e": {"C": -1.75, "N": -1.7, "Ta": 1.73}}}, "over_the_voids": {"top_over_the_element_eV": {"count": 6, "mean": {"r²SCAN": 2.16, "PBEsol": 1.81, "RPBE": 2.05}, "r²SCAN's_range": [0.75, 3.22], "r²SCAN's_standard_error": 0.38, "methods'_agreement_beyond_0.05_eV": {"on_each_member's_sign": {"agree": 6, "disagree": 0}, "on_each_pair's_order": {"agree": 14, "disagree": 1}}}}, "voids": [{"cell": 1, "doubts": ["Some of these results are doubtful; see the notes after them."], "in_r²SCAN": {"start's_distance_from_the_void_Å": 1.5, "at_the_start": {"neighbours": {"C": {"count": 1, "shortest_Å": 1.84, "mean_Å": 1.84}, "Ta": {"count": 6, "shortest_Å": 2.52, "mean_Å": 2.69}}, "charge_e": -0.43, "volume_Å³": 15.9, "moment_μB": 0.0, "atoms_near": "C -0.18 -1.83 -0.03; Ta -1.85 -0.78 1.52; Ta 1.62 -1.53 -1.21; Ta 1.06 -0.09 2.42; Ta -0.06 1.55 -2.19; C 2.39 0.58 1.08; Ta -1.69 2.07 0.48; N -0.37 1.55 2.28; N -2.99 0.39 0.06; Ta 1.28 2.52 1.11; C 1.02 -0.18 -2.89; C -0.07 3.11 -0.43; N -0.70 -1.45 2.99; N -1.75 0.21 -3.01; C 3.17 1.45 0.35"}, "host_atoms_displaced_over_1_Å_at_the_start": {}, "rise_in_the_cell's_pressure_on_insertion_GPa": 1.31, "estimated_change_at_a_relaxed_volume_eV": {"solution_energy": -0.04, "barrier": 0.01}, "at_the_top": {"neighbours": {"C": {"count": 1, "shortest_Å": 1.87, "mean_Å": 1.87}, "Ta": {"count": 6, "shortest_Å": 2.59, "mean_Å": 2.7}}, "charge_e": -0.51, "volume_Å³": 16.7, "moment_μB": 0.0}, "moving_most_across_the_top": "C, 3.0 Å from the guest", "at_the_end": {"neighbours": {"Ta": {"count": 6, "shortest_Å": 2.45, "mean_Å": 2.67}}, "charge_e": -1.26, "volume_Å³": 19.7, "moment_μB": 0.0}, "jump_Å": 2.47, "neighbours_left_behind": 4, "other_atoms_that_moved_over_1_Å": ["N 2.4", "C 2.2", "Ta 1.5"], "band": [[0.0, 0.0], [0.1, 0.11], [0.3, 0.64], [0.4, 0.06], [0.3, -0.71], [0.5, -0.58], [1.1, 0.12], [2.0, -0.27], [2.3, -0.09], [2.4, -0.53], [2.5, -0.91]], "other_bands'_tops_eV": ["1.38", "1.45", "1.91", "1.42 (unfinished)", "1.61 (unfinished)"], "moved_with_spin": false, "rise_in_the_cell's_pressure_from_start_to_top_GPa": -0.32}, "notes_on_the_results": {"doubts": ["The motion across the top is chiefly that of other atoms, so the barrier of the hopping atom's own step may differ."]}}, {"cell": 1, "top_over_the_element_eV": {"r²SCAN": 3.22, "PBEsol": 2.89, "RPBE": 3.03}, "in_r²SCAN": {"start's_distance_from_the_void_Å": 1.9, "at_the_start": {"neighbours": {"Ta": {"count": 5, "shortest_Å": 2.37, "mean_Å": 2.53}}, "charge_e": -1.31, "volume_Å³": 19.0, "moment_μB": 0.0, "atoms_near": "Ta -0.70 0.75 -2.14; Ta 0.83 -1.59 1.60; Ta 1.69 -1.24 -1.49; Ta 2.15 1.52 0.13; Ta -0.68 2.55 0.16; N 2.01 0.34 1.92; C 0.85 2.46 -1.36; C -0.57 -0.53 2.86; N -2.46 1.60 -0.88; N -1.66 1.72 2.00; C -0.65 -2.99 0.90; Ta 0.50 1.36 2.90; N 0.86 2.80 1.43; C -2.09 -1.00 -2.50; C 0.13 -2.74 -2.07; Ta -1.90 -2.73 -0.94; C 1.09 -0.03 -3.28; C 2.32 -2.57 0.09; Ta -3.41 -0.19 -1.01"}, "host_atoms_displaced_over_1_Å_at_the_start": {"C": 1}, "rise_in_the_cell's_pressure_on_insertion_GPa": 3.21, "estimated_change_at_a_relaxed_volume_eV": {"solution_energy": -0.2, "barrier": -0.03}, "at_the_top": {"neighbours": {"N": {"count": 1, "shortest_Å": 2.09, "mean_Å": 2.09}, "Ta": {"count": 6, "shortest_Å": 2.27, "mean_Å": 2.55}}, "charge_e": -0.86, "volume_Å³": 15.7, "moment_μB": 0.0, "atoms_near": "N 1.11 1.69 -0.50; Ta 0.44 1.67 1.47; Ta -0.46 -1.89 -1.19; Ta 1.23 -1.14 1.78; Ta -0.10 1.33 -2.16; Ta -1.66 -1.10 1.61; C -1.57 2.01 -0.69; N -0.23 0.15 2.77; C 0.15 -2.86 0.70; C -1.22 -0.42 -2.67; Ta -2.89 0.38 -1.26; C 1.41 -2.07 -2.00; N 2.27 0.75 2.23"}, "moving_most_across_the_top": "the guest", "at_the_end": {"neighbours": {"Ta": {"count": 6, "shortest_Å": 2.36, "mean_Å": 2.67}}, "charge_e": -0.99, "volume_Å³": 18.3, "moment_μB": 0.0}, "jump_Å": 5.08, "neighbours_left_behind": 5, "other_atoms_that_moved_over_1_Å": ["N 1.6", "N 1.1", "N 1.1", "N 1.1"], "band": [[0.0, 0.0], [0.8, 1.24], [2.3, 2.82], [3.7, 1.53], [4.5, 1.5], [4.6, 1.8], [4.5, 0.89], [5.3, 1.34], [5.5, 1.28], [5.3, 1.15], [5.1, 1.05]], "band's_warnings": ["neb_end_point"], "other_bands'_tops_eV": ["2.82", "2.82", "2.90", "2.68 (to no well)", "3.66 (unfinished)"], "moved_with_spin": false, "rise_in_the_cell's_pressure_from_start_to_top_GPa": 0.27}}, {"cell": 2, "top_over_the_element_eV": {"r²SCAN": 2.84, "PBEsol": 2.99, "RPBE": 2.75}, "in_r²SCAN": {"start's_distance_from_the_void_Å": 1.5, "at_the_start": {"neighbours": {"Ta": {"count": 6, "shortest_Å": 2.45, "mean_Å": 2.55}}, "charge_e": -1.38, "volume_Å³": 18.2, "moment_μB": 0.0}, "host_atoms_displaced_over_1_Å_at_the_start": {"C": 3}, "rise_in_the_cell's_pressure_on_insertion_GPa": 4.1, "estimated_change_at_a_relaxed_volume_eV": {"solution_energy": -0.15, "barrier": -0.08}, "at_the_top": {"neighbours": {"Ta": {"count": 5, "shortest_Å": 2.38, "mean_Å": 2.68}}, "charge_e": -1.02, "volume_Å³": 19.4, "moment_μB": 0.0, "atoms_near": "Ta 1.43 0.56 -1.81; Ta -1.99 -1.31 0.59; Ta 1.03 0.55 2.17; C -0.84 -0.74 2.26; C 2.34 0.93 0.31; N 0.33 -1.00 -2.70; Ta 0.78 -2.48 -1.30; C 2.86 -0.12 1.10; C -1.50 2.15 -1.61; N -2.45 -1.47 -1.40; Ta -1.84 1.09 2.40; Ta 0.42 -2.50 2.12; Ta -0.49 3.28 -0.07; C -0.39 2.67 2.15; N -1.22 -3.20 0.85; Ta -2.75 0.62 -2.16"}, "moving_most_across_the_top": "the guest", "at_the_end": {"neighbours": {"Ta": {"count": 5, "shortest_Å": 2.42, "mean_Å": 2.52}}, "charge_e": -1.12, "volume_Å³": 18.7, "moment_μB": 0.0}, "jump_Å": 2.88, "neighbours_left_behind": 4, "other_atoms_that_moved_over_1_Å": ["Ta 1.4", "C 1.1"], "band": [[0.0, 0.0], [0.1, 0.15], [0.6, 0.64], [1.0, 0.81], [1.6, 1.9], [2.4, 2.83], [2.9, 2.64]], "other_bands'_tops_eV": ["2.93", "2.98", "3.01", "3.24 (unfinished)", "3.35 (unfinished)", "3.35 (unfinished)"], "moved_with_spin": false, "rise_in_the_cell's_pressure_from_start_to_top_GPa": 0.64}}, {"cell": 2, "top_over_the_element_eV": {"PBEsol": 2.48, "RPBE": 2.55}, "in_r²SCAN": {"start's_distance_from_the_void_Å": 0.4, "at_the_start": {"neighbours": {"Ta": {"count": 6, "shortest_Å": 2.46, "mean_Å": 2.57}}, "charge_e": -1.14, "volume_Å³": 16.9, "moment_μB": 0.0, "atoms_near": "Ta 2.01 -1.26 -0.66; Ta -1.64 1.46 -1.11; C -1.80 -0.63 -1.62; Ta 1.26 1.84 -1.13; Ta -2.13 -1.45 0.38; Ta 1.04 1.48 1.89; N -0.31 0.01 2.64; N 2.33 -0.44 1.42; Ta 0.12 -0.63 -2.72; C -0.12 2.77 0.38; N -0.69 -2.52 1.72; N 0.63 -2.52 -1.80; C -0.14 1.74 -2.66; Ta 1.19 -1.72 2.48; C -1.56 2.73 0.85"}, "host_atoms_displaced_over_1_Å_at_the_start": {}, "rise_in_the_cell's_pressure_on_insertion_GPa": 1.67, "estimated_change_at_a_relaxed_volume_eV": {"solution_energy": 0.01, "barrier": -0.06}, "at_the_top": {"neighbours": {"N": {"count": 1, "shortest_Å": 1.79, "mean_Å": 1.79}, "Ta": {"count": 4, "shortest_Å": 2.48, "mean_Å": 2.52}}, "charge_e": -0.32, "volume_Å³": 15.7, "moment_μB": 0.0}, "moving_most_across_the_top": "the guest", "at_the_end": {"neighbours": {"C": {"count": 1, "shortest_Å": 1.82, "mean_Å": 1.82}, "Ta": {"count": 6, "shortest_Å": 2.43, "mean_Å": 2.77}}, "charge_e": -0.12, "volume_Å³": 14.8, "moment_μB": 0.0}, "jump_Å": 2.45, "neighbours_left_behind": 3, "other_atoms_that_moved_over_1_Å": ["Ta 1.2"], "band": [[0.0, 0.0], [0.1, 0.08], [0.5, 1.03], [0.9, 2.06], [1.3, 2.61], [1.7, 2.74], [1.9, 2.5], [2.1, 2.28], [2.2, 2.31], [2.5, 2.04]], "other_bands'_tops_eV": ["2.74", "3.44 (unfinished)", "4.23 (unfinished)", "4.45 (unfinished)"], "moved_with_spin": false, "rise_in_the_cell's_pressure_from_start_to_top_GPa": 1.33}}, {"cell": 3, "top_over_the_element_eV": {"r²SCAN": 0.75, "PBEsol": 0.17, "RPBE": 0.79}, "in_r²SCAN": {"start's_distance_from_the_void_Å": 0.4, "at_the_start": {"neighbours": {"C": {"count": 1, "shortest_Å": 1.9, "mean_Å": 1.9}, "Ta": {"count": 6, "shortest_Å": 2.42, "mean_Å": 2.65}}, "charge_e": -0.55, "volume_Å³": 15.5, "moment_μB": 0.0, "atoms_near": "C 0.29 -1.81 0.51; Ta -1.95 1.24 0.72; Ta 0.11 -0.79 2.34; Ta 1.15 1.72 1.52; Ta 0.52 -1.89 -1.66; C -1.36 1.78 -1.32; N 2.40 -0.63 -0.89; Ta -2.04 -0.19 -2.04; N -1.53 -2.05 -1.36; C 0.27 -0.20 -2.97; Ta 2.04 1.20 -1.86; C -0.56 1.49 2.74; Ta 2.37 -2.25 0.57; Ta -0.20 3.38 -0.52; N 2.70 2.24 -0.18"}, "host_atoms_displaced_over_1_Å_at_the_start": {"Ta": 1}, "rise_in_the_cell's_pressure_on_insertion_GPa": 1.13, "estimated_change_at_a_relaxed_volume_eV": {"solution_energy": -0.03, "barrier": -0.02}, "at_the_top": {"neighbours": {"C": {"count": 1, "shortest_Å": 1.75, "mean_Å": 1.75}, "Ta": {"count": 5, "shortest_Å": 2.31, "mean_Å": 2.59}}, "charge_e": -0.19, "volume_Å³": 15.8, "moment_μB": 0.0}, "moving_most_across_the_top": "the guest", "at_the_end": {"neighbours": {"C": {"count": 1, "shortest_Å": 1.78, "mean_Å": 1.78}, "Ta": {"count": 6, "shortest_Å": 2.36, "mean_Å": 2.66}}, "charge_e": -0.28, "volume_Å³": 14.8, "moment_μB": 0.0}, "jump_Å": 1.89, "neighbours_left_behind": 2, "other_atoms_that_moved_over_1_Å": [], "band": [[0.0, 0.0], [0.1, 0.05], [0.3, 0.23], [0.5, 0.56], [0.8, 0.91], [1.0, 1.07], [1.2, 0.96], [1.4, 0.69], [1.7, 0.31], [1.8, 0.17], [1.9, 0.14]], "other_bands'_tops_eV": ["2.71", "1.41 (unfinished)", "1.96 (unfinished)", "2.97 (unfinished)"], "moved_with_spin": false, "rise_in_the_cell's_pressure_from_start_to_top_GPa": 0.34}}, {"cell": 3, "doubts": ["Some of these results are doubtful; see the notes after them."], "top_over_the_element_eV": {"r²SCAN": 2.02, "PBEsol": 1.55, "RPBE": 1.82}, "host_settled_by_eV": {"r²SCAN": 0.38}, "in_r²SCAN": {"start's_distance_from_the_void_Å": 0.5, "at_the_start": {"neighbours": {"C": {"count": 1, "shortest_Å": 1.88, "mean_Å": 1.88}, "Ta": {"count": 5, "shortest_Å": 2.39, "mean_Å": 2.52}}, "charge_e": -0.33, "volume_Å³": 13.8, "moment_μB": 0.0}, "host_atoms_displaced_over_1_Å_at_the_start": {"N": 1}, "rise_in_the_cell's_pressure_on_insertion_GPa": 1.23, "estimated_change_at_a_relaxed_volume_eV": {"solution_energy": -0.02, "barrier": -0.09}, "at_the_top": {"neighbours": {"Ta": {"count": 6, "shortest_Å": 2.3, "mean_Å": 2.56}}, "charge_e": -1.22, "volume_Å³": 18.2, "moment_μB": 0.0, "atoms_near": "Ta -0.17 1.75 -1.49; Ta 0.15 -2.16 0.96; Ta -1.31 1.05 1.87; Ta 1.46 1.32 1.62; C -0.05 -0.50 2.51; Ta 0.40 -1.59 -2.04; C -0.17 2.66 0.60; N 1.81 -2.16 -0.34; Ta -2.89 0.68 -0.36; N -0.19 0.23 -2.98; N -0.70 -2.94 -0.86; N 1.85 2.19 -1.83; Ta 3.00 -1.28 1.24; C -2.14 2.29 -1.70"}, "moving_most_across_the_top": "the guest", "at_the_end": {"neighbours": {"Ta": {"count": 7, "shortest_Å": 2.46, "mean_Å": 2.61}}, "charge_e": -1.44, "volume_Å³": 18.0, "moment_μB": 0.0}, "jump_Å": 3.9, "neighbours_left_behind": 5, "other_atoms_that_moved_over_1_Å": ["C 2.6"], "band": [[0.0, 0.0], [0.1, 0.95], [0.8, 1.41], [1.4, 1.24], [1.6, 0.62], [2.6, 1.43], [3.9, 1.06]], "other_bands'_tops_eV": ["2.06", "2.19", "2.32 (unfinished)", "2.63 (unfinished)", "2.72 (unfinished)", "2.74 (unfinished)"], "moved_with_spin": false, "rise_in_the_cell's_pressure_from_start_to_top_GPa": 1.38}, "notes_on_the_results": {"doubts": ["The host settled by 0.4 eV around this guest, so its cell is no longer quite the one that other guests met."]}}], "run_times": ["a search for paths on the learned potential PET-MAD-S 1.6 (113 atoms): 2,816 s on 16 vCPUs (Intel Xeon).", "r²SCAN relaxations and elastic bands in our DFT code, for a guest in a void, 21 runs (113 atoms): 20 to 164 s each on one H100.", "searches for saddles and their ends with a learned potential, and not DFT, 9 runs (113 atoms): 33 to 159 s each on one shared H100.", "a search for paths on the learned potential PET-MAD-S 1.6, 5 runs (113 atoms): 1,764 to 3,026 s each on 4 vCPUs (AMD EPYC, Intel Xeon).", "searches for lower electronic states, and single points in r²SCAN, PBEsol and RPBE, in our DFT code, 8 runs (112 to 113 atoms): 42 to 135 s each on one H100.", "r²SCAN relaxation of an element's crystal in our DFT code (4 atoms): 27 s on 8 vCPUs (AMD EPYC).", "PBEsol relaxation of an element's crystal in our DFT code (4 atoms): 21 s on 8 vCPUs (AMD EPYC).", "RPBE relaxation of an element's crystal in our DFT code (4 atoms): 36 s on 8 vCPUs (AMD EPYC).", "searches for lower electronic states, and single points in r²SCAN, PBEsol and RPBE, in our DFT code, 2 runs (112 atoms): 37 to 47 s each on one H200."]}